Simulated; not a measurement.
{"formula": "Rb2WS4", "space_group": "Pnma", "property": "surface energy and band edges", "of": {"face": "(1 0 1)", "termination": "Rb, with 2 S at 0.47 Å and S at 1.23 Å beneath it as cut"}, "method": {"name": "r²SCAN+rVV10 on a slab, with HSE06 for the band edges that are marked so", "program": "dft", "known_error": "In our tests on ten faces, ionisation energies were on average 0.4 eV off in HSE06 and 0.8 in r²SCAN, and up to 1.1 and 1.7 too low (MgO), and seven faces' affinities 0.3 and 0.4 eV off on average, and up to 0.9 and 1.2; the surface energy is untested."}, "notes": ["The band edges are the crystal's own, and leave out the face's states in the gap.", "The cut isn't flat, but goes round some atoms.", "The cut breaks 18.2 Rb–S (3.31 to 3.58 Å) bonds per nm², for the two new faces together.", "The slab is bare and stoichiometric. A learned potential (PET-OMat) chose its cut and starting positions, from which r²SCAN+rVV10 relaxed it, with its middle held. A reconstruction may have been missed.", "The values leave out spin–orbit coupling.", "The remaining notes are on the crystal's structure and ground state.", "The gap in r²SCAN+rVV10 is typically 20 to 30% too narrow, by our tests."], "values": {"surface_energy_J_per_m2": 0.3, "ionisation_energy_eV": 5.19, "electron_affinity_eV": 3.01, "ionisation_energy_hse06_eV": 5.53, "electron_affinity_hse06_eV": 2.76, "gap_at_face_eV": 1.99, "filled_surface_states_above_valence_top_eV": 0.19, "tensile_surface_stress_averaged_over_directions_N_per_m": 0.0, "outer_atoms_move_out_from_slab_middle_A": {"Rb": -0.32}}, "structure": {"cell": {"a": 9.624, "b": 6.993, "c": 12.384}, "sites": [["Rb", "4c", 0.0412, 0.25, 0.1664], ["Rb", "4c", 0.3404, 0.25, 0.8908], ["W", "4c", 0.2517, 0.25, 0.5727], ["S", "4c", 0.213, 0.25, 0.3984], ["S", "4c", 0.4764, 0.25, 0.6075], ["S", "8d", 0.1549, 0.503, 0.6438]], "relaxed_in": "r²SCAN+rVV10", "starting_structure": "a measured one from the Crystallography Open Database", "slab": {"atoms": 84, "thickness_A": 22.8, "surface_cell": {"a": 6.99, "b": 15.68, "gamma": 90.0}}}, "ground_state": {"method": "r²SCAN+rVV10", "program": "dft", "energy_above_hull_meV_per_atom": 0, "magnetic_order": "none"}, "notes_on_the_results": {"notes": ["Another cut of this face gives 0.28 J/m²."]}, "run_times": {"this_property": ["The learned potential PET-OMat, first guess at the structure, which DFT may not use (28 atoms): 10 s on 4 vCPUs (AMD EPYC).", "The learned potential PET-OMat, screening and relaxations of candidate slabs, 3 runs (at most 128 atoms): from 2.5 min (1 face) to 13 min (13 faces) on 16 vCPUs (AMD EPYC), summing to 18 min.", "r²SCAN+rVV10 relaxation in a fixed cell (28 atoms, 6 k-points, cell with vacuum, 5 steps): 57 s on 4 vCPUs (Intel Xeon 6975P-C).", "r²SCAN+rVV10 relaxation in a fixed cell, 9 runs (6 k-points, cell with vacuum): from 32 s (56 atoms, 6 steps) to 85 s (84 atoms, 5 steps) on 16 vCPUs (AMD EPYC), summing to 8.2 min.", "r²SCAN+rVV10 single point, 4 runs (28 atoms): from 21 s (18 k-points) to 26 s (4 k-points, cell with vacuum) on 4 vCPUs (AMD EPYC), summing to 92 s.", "r²SCAN+rVV10 single point, 14 runs: from 8 s (56 atoms, 2 k-points, cell with vacuum) to 50 s (84 atoms, 6 k-points, cell with vacuum) on 16 vCPUs (AMD EPYC), summing to 6.3 min.", "r²SCAN+rVV10 single point with band energies, 5 runs (bands at 14 k-points, cell with vacuum): from 57 s (56 atoms, 9 k-points) to 2.1 min (84 atoms, 6 k-points) on 16 vCPUs (AMD EPYC), summing to 7.4 min.", "r²SCAN+rVV10 single point with band energies, 2 runs (28 atoms, bands at 1 k-point): 19 s (12 k-points) and 24 s (18 k-points) on 4 vCPUs (AMD EPYC).", "HSE06 single point with band energies (28 atoms, 12 k-points, bands at 1 k-point): 19 s on 32 vCPUs (AMD EPYC).", "HSE06 single point, 5 runs (cell with vacuum): from 33 s (28 atoms, 4 k-points) to 81 s (56 atoms, 2 k-points) on 16 vCPUs (AMD EPYC), summing to 5.5 min.", "Together these used 13 vCPU-hours.", "These runs were for 5 cuts of its faces together."]}}